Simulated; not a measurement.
{"formula": "Ba2CaAg2CuF14", "space_group": "C2/c", "property": "magnetic ground state among collinear orders", "method": {"name": "r²SCAN+U (U = 3 eV on Cu)", "program": "dft", "known_error": "It can choose the wrong order, or give one to a crystal that really has none, and on three antiferromagnets of divalent Cu in our tests, r²SCAN with a U made the strongest coupling 1.3 to 1.9 times the measured one. Its competing phases and elements may have used any of our builds. Put on one zero, their energies agreed within 0.13 meV per atom in nine of ten, but about one magnetic run in fifty ended in another state."}, "notes": ["The moments are spins alone, and a site's is that within a sphere whose radius is about 0.4 of its atom's shortest bond.", "A label such as F3 counts that element's sites, in the structure's order.", "Where Cu is beyond divalent, the gap and the moments can be false: r²SCAN with a U gave both to LaCuO₃, whose films are paramagnetic metals (Wang et al., arXiv:2504.07369, 2025)."], "caution": "Some of these results are doubtful; see the notes after them.", "structure": {"cell": {"a": 13.907, "b": 5.436, "c": 15.062, "beta": 90.75}, "sites": [["Ag", "8f", 0.12, 0.4756, 0.3759], ["Ba", "8f", 0.1892, 0.426, 0.1225], ["Ca", "4e", 0, 0.9255, 0.25], ["Cu", "4a", 0, 0, 0], ["F", "8f", 0.0171, 0.4143, 0.6595], ["F", "8f", 0.044, 0.0784, 0.1151], ["F", "8f", 0.0838, 0.2864, 0.4917], ["F", "8f", 0.1265, 0.1921, 0.2835], ["F", "8f", 0.1358, 0.2193, 0.9588], ["F", "8f", 0.1628, 0.2915, 0.7736], ["F", "8f", 0.2387, 0.09, 0.5928]], "relaxed_in": "r²SCAN+U (U = 3 eV on Cu)", "starting_structure": "a calculated one from the Materials Project"}, "values": {"magnetic_order": "antiferromagnetic", "kind_of_order_is_decided_in_this_method": true, "net_moment_μB_per_formula_unit": 0.0, "site_moments_μB": {"Ag": [0.93, -0.93], "Cu": [0.79, -0.79], "F3": [0.1, -0.1], "F2": [0.05, -0.05], "F1": [0.14, -0.14], "F4": [0.15, -0.15], "F5": [0.17, -0.17], "F6": [0.17, -0.17], "F7": [0.2, -0.2]}, "list_of_orders": [{"order": "the ground state's order (spins opposed in all of the Ag–Cu pairs at 3.60 Å, none at 3.80 Å, half of the Ag–Ag pairs at 5.02 Å and half of the Ag–Cu pairs at 5.59 Å)", "energy_meV_per_magnetic_atom": -10.4}, {"order": "spins opposed in all of the Ag–Cu pairs at 3.60 Å, none at 3.80 Å, all of the Ag–Ag pairs at 5.02 Å and half of the Ag–Cu pairs at 5.59 Å", "energy_meV_per_magnetic_atom": -9.8}, {"order": "spins opposed in all of the Ag–Cu pairs at 3.60 Å, all at 3.80 Å, none of the Ag–Ag pairs at 5.02 Å and none of the Ag–Cu pairs at 5.59 Å", "energy_meV_per_magnetic_atom": -6.1}, {"order": "Ag opposed to Cu (spins opposed in all of the Ag–Cu pairs at 3.60 Å, all at 3.80 Å, none of the Ag–Ag pairs at 5.02 Å and all of the Ag–Cu pairs at 5.59 Å)", "energy_meV_per_magnetic_atom": -5.0}, {"order": "parallel spins", "energy_meV_per_magnetic_atom": 0}]}, "ground_state": {"method": "r²SCAN+U", "program": "dft", "energy_above_hull_meV_per_atom": 26}, "notes_on_the_results": {"notes": ["By their coarse meshes of k-points, the list's energies can be several meV off.", "The crystal's relaxation began in space group Cc with 40 atoms in the primitive cell, and ended within 0.03 Å of the higher symmetry of space group C2/c.", "Spins are opposed in all of the Ag–Cu pairs at 3.61 Å and in none at 3.81 Å.", "This is the lowest state found from 20 collinear starts. The list's distances and energies, per Ag or Cu atom, are from rougher runs with fewer k-points, on the structure relaxed from parallel spins. With the two compared states relaxed and with the full k-points, this state lies 12.1 meV per Ag or Cu atom below parallel spins. The list leaves out further states, from −5.6 up.", "The electrons with a U may settle in several states, and this is the lowest that a search found in this cell.", "The crystal has moments on Ag, which has no U, and in our tests on such compounds the gap in r²SCAN+U was typically a third of HSE06's."]}}